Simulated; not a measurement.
{"formula": "TaNbIn", "space_group": "I4mm", "property": "plasma frequency and Fermi velocity", "method": {"name": "r²SCAN", "program": "The DFT code and BoltzTraP2 26.3.1", "known_error": "In our tests on 28 metals, its plasma frequencies missed the measured ones by 13% in the median and were mostly too high, most of all in the magnets Fe and FeSn, at 1.7 and 2.6 times the measured."}, "notes": ["BoltzTraP2 interpolated the bands from 338 irreducible k-points. The sums over the Fermi surface are at 300 K, without spin–orbit coupling. The plasma frequency is Drude's, unscreened. All electrons are taken to have one mean free path λ, which isn't calculated. Correlations that make electrons heavier are left out."], "structure": {"cell": {"a": 3.495, "c": 9.454}, "sites": [["Ta", "2a", 0, 0, 0], ["Nb", "2a", 0, 0, 0.3604], ["In", "2a", 0, 0, 0.6803]], "relaxed_in": "r²SCAN", "starting_structure": "a calculated one from the Alexandria database"}, "values": {"plasma_frequency_eV": 4.15, "rms_fermi_velocity_1e5_m_per_s": 4.42, "resistivity_times_mean_free_path_1e-16_ohm_m2": 13.0, "lowest_plasma_frequency_eV": 2.22, "highest_plasma_frequency_eV": 4.84, "resistivity_times_mean_free_path_along_best_axis_1e-16_ohm_m2": 9.61, "resistivity_times_mean_free_path_along_worst_axis_1e-16_ohm_m2": 44.7}, "ground_state": {"method": "r²SCAN", "program": "dft", "energy_above_hull_meV_per_atom": 85, "magnetic_order": "none"}, "notes_on_the_results": {"notes": ["The plasma frequency is 4.84 eV in the ab plane and 2.22 along c, with a root mean square of 4.15. On their own k-mesh, these sums have 0.65 states per eV and atom at the Fermi level.", "The resistivity times λ is 9.61 × 10⁻¹⁶ Ω m² in the ab plane and 44.7 along c, with a harmonic mean of 13.0."]}, "run_times": {"this_property": ["r²SCAN single point with band energies, 3 runs (3 atoms, 864 k-points): from 6 s (bands at 117 k-points) to 25 s (bands at 338 k-points) on 4 vCPUs, summing to 41 s.", "BoltzTraP2, band interpolation and Boltzmann transport, 2 runs (3 atoms, 4 bands): 4 s (117 irreducible k-points) and 4 s (338 irreducible k-points) on 4 vCPUs (AMD EPYC).", "Together these used 3.3 vCPU-minutes."]}}